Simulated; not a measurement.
{"formula": "Ca2Rh5AlB2", "space_group": "P4/mbm", "property": "electric field gradients and quadrupole couplings", "method": {"name": "r²SCAN", "program": "dft", "known_error": "In our tests on 74 crystals, 83 quadrupole couplings of various elements lay typically 10% from the measured ones, and within 25% four times in five, though small ones can be far off."}, "notes": ["The gradients are for atoms at rest. Vzz is the tensor's principal value of largest size. A coupling is the size of eQVzz/h, for the isotope's tabulated quadrupole moment Q (Stone, IAEA, INDC(NDS)-0833, 2021). A site's number counts its element's sites in the structure's order."], "caution": "Some of these results are doubtful; see the notes after them.", "values": {"sites": {"Ca": {"Vzz_1e21_V_per_m2": 5.35, "asymmetry": 0.35, "isotope": "43Ca", "quadrupole_coupling_size_MHz": 5.28, "highest_NQR_line_MHz": 1.12}, "Rh1": {"Vzz_1e21_V_per_m2": -6.39, "asymmetry": 0.39}, "Rh2": {"Vzz_1e21_V_per_m2": 3.59, "asymmetry": 0.64}, "Al": {"Vzz_1e21_V_per_m2": 1.34, "asymmetry": 0.0, "Vzz_axis": "along c (towards a neighbouring Al)", "isotope": "27Al", "quadrupole_coupling_size_MHz": 4.75, "highest_NQR_line_MHz": 1.43}, "B": {"Vzz_1e21_V_per_m2": -0.19, "asymmetry": 0.69, "isotope": "11B", "quadrupole_coupling_size_MHz": 0.184, "highest_NQR_line_MHz": 0.099}}}, "structure": {"cell": {"a": 9.621, "c": 2.98}, "sites": [["Ca", "4g", 0.1767, 0.6767, 0], ["Rh", "2c", 0, 0.5, 0.5], ["Rh", "8j", 0.0686, 0.2192, 0.5], ["Al", "2a", 0, 0, 0], ["B", "4g", 0.3764, 0.8764, 0]], "relaxed_in": "r²SCAN", "starting_structure": "a calculated one from the Alexandria database"}, "ground_state": {"method": "r²SCAN", "program": "dft", "energy_above_hull_meV_per_atom": 4, "magnetic_order": "none"}, "notes_on_the_results": {"notes": ["By Löwdin's projections, Al's p orbital along the axis of Vzz holds 0.69 electrons, and the two across it 0.82 each on average. These counts move charge from anions to cations, so they compare only between sites with like neighbours, and to about 0.03 electron. In our tests an imbalance of under 0.2 electron followed the gradient poorly.", "At Ca, Rh1, Rh2 and B, a coarser mesh of k-points may change the gradient by up to a quarter, or by 0.04 × 10²¹ V/m² where it is small."]}, "run_times": {"this_property": ["r²SCAN single point with electric field gradients, 2 runs (20 atoms): 9 s (324 k-points) and 16 s (700 k-points) on 16 vCPUs (AMD EPYC).", "r²SCAN single point (20 atoms, 324 k-points): 11 s on 16 vCPUs (AMD EPYC).", "Together these used 9.6 vCPU-minutes."]}}